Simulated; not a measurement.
{"step": "CH3N(CH3)CH2CHN(CH2)CH3* → CH3N(CH3)CH2CN(CH2)CH3* + H*", "face": "NiSi₂(111)", "about": "Part of a network of reactions for the thermal atomic layer deposition of NiSi2 on itself. The slab was cut from the crystal at rev-vdW-DF2's lattice (a = 5.437 Å), and is 10.9 Å thick, with its lowest 50% of atoms held and Si outermost. In rev-vdW-DF2 it had the lowest surface energy of 18 endings of 9 low-index faces that aren't polar, each in its smallest cell, at chemical potentials midway between those of the film's equilibria with its two neighbouring solids. In rev-vdW-DF2's tests of this slab with Cl, CO and an adatom, a finer k-mesh than the energies' moved an energy of adsorption by up to 0.02 eV (2.5%), a wider cell (where the site was the same) by 0.009 eV (1.1%), and more held layers by 0.01 eV (1.2%), where the percentages are of those energies' mean size.", "method": "Plane-wave PAW DFT in our DFT code. rev-vdW-DF2 made the structures and vibrations, from starts that learned potentials proposed, and r²SCAN+rVV10, optB88-vdW and RPBE are single points on those structures. optB88-vdW is close kin to rev-vdW-DF2, so their agreement shows little, and RPBE has no dispersion, so it binds large fragments too weakly. A star marks what is adsorbed. Each fragment is alone in its cell on a clean face, where a film that grows is crowded and rough. Energies are electronic, with no zero-point energy unless they say so. The slab is Ni36Si72, with its lowest 54 atoms held, in a cell of 1.15 nm² by 27.5 Å, with a dipole correction. Its k-mesh is 2×2 shifted for structures and 3×3 shifted for energies, which are extrapolated from a Gaussian smearing of 0.2 eV. Each energy had a search for lower electronic states. rev-vdW-DF2's also tested for a magnet, and the other methods have spin only where it found one. Wavenumbers are with the slab held still, so by the reduced mass the stretch of a bond to one of its atoms is too low, by up to about half where that atom is much the lighter. Reactants and products are each at their lowest found, and apart, from runs that aren't among those timed here. Atoms count as bonded within 1.22 times the sum of their covalent radii plus 0.1 Å, and hollows of different stacking aren't told apart.", "search": "The learned potential PET-MAD began 18 scans and 40 guesses with the bonds half made, and refined the lowest, which it also tried at 24 other places. Another learned potential climbed from 32 copies of the lowest tops. DFT tried 1 of the lowest paths, and a lower one may exist. Moves between sites and conformers are taken to be faster than the step. One calculator jumped between all these structures, which is the likely cause of any warning on its trajectory's energy.", "known_errors": ["Against 15 barriers of small molecules on Ru, Rh, Ir and NiAl, derived from measurements (three are those of functionals that match molecular beams, one of them RPBE), the mean absolute error was 0.41 eV (46% of the mean size) in rev-vdW-DF2, 0.50 (55%) in r²SCAN+rVV10, 0.35 (39%) in optB88-vdW and 0.16 (18%) in RPBE. On average rev-vdW-DF2 put the 7 from the gas 0.56 eV (77%) too low, the 5 splittings on the surface 0.29 eV (31%) too low and the 3 recombinations 0.28 eV (22%) too high. In rev-vdW-DF2, 29 differences between them of over 0.2 eV (0.87 on average) were 58% off, and 86% had the right sign. So rev-vdW-DF2 missed our pass mark (0.2 eV and 25%, with differences under 50% off and 85% right in sign). RPBE met it. Trends between faces are barely tested. No measured case had a halogen, a precursor or a large ligand, or was on Mo or a silicide.", "A random 162 steps were searched again on PET-MAD alone, about three times as hard and from another seed. In rev-vdW-DF2 its top was over 0.1 eV lower (about 14% of a typical barrier) in 24, and that much higher in 11. Only 10 of the lower ones were converged saddles that lead to the products, and those were at most 0.5 eV lower.", "As a test of the program alone, VASP made r²SCAN+rVV10 single points on the same structures for 1099 steps of smaller fragments without spin. Its barriers differed from our DFT code's by a mean 0.004 eV (0.6% of their mean size), and by at most 0.03."], "outcome": "The top is a saddle that was converged on DFT's forces, with a negative curvature along its mode. DFT relaxations from its two sides gave the structures before and after it. Those could stop at 0.05 eV/Å, so either may be a shelf and no true minimum.", "top_above_the_reactants_eV": {"rev-vdW-DF2": 1.01, "r²SCAN+rVV10": 0.91, "optB88-vdW": 1.15, "RPBE": 1.36, "range": "0.45 eV, 41% of their mean size (0.24 eV without RPBE)"}, "reaction_energy_eV": {"rev-vdW-DF2": -0.21, "r²SCAN+rVV10": -0.42, "optB88-vdW": -0.12, "RPBE": 0.17, "range": "0.59 eV, 257% of their mean size (0.30 eV without RPBE)", "signs": "differ, but only by RPBE's"}, "rates": {"about": "By transition-state theory, at kT/h over the highest in free energy of the top and the two sides, with no tunnelling, diffusion or count of equivalent paths. Where two fragments meet, a constant is per site, and is to be multiplied by both coverages. The adsorbate's atoms vibrate harmonically on a rigid slab, with imaginary modes and those under 50 cm⁻¹ raised to that, which understates the entropy of what is loosely bound.", "°C": [200, 300, 400], "forward": {"rev-vdW-DF2_zero_point_change_to_the_top_eV": -0.1, "rev-vdW-DF2_prefactor_over_the_top_at_300_°C_per_s": "1.4e+12", "log10_rate_constant_per_s": {"rev-vdW-DF2": [2.4, 4.1, 5.4], "r²SCAN+rVV10": [3.5, 5.0, 6.1], "optB88-vdW": [1.0, 3.0, 4.4], "RPBE": [-1.3, 1.1, 2.8], "range": [4.8, 3.9, 3.3], "range_without_RPBE": [2.5, 2.0, 1.7]}}, "backward": {"rev-vdW-DF2_zero_point_change_to_the_top_eV": -0.01, "rev-vdW-DF2_prefactor_over_the_top_at_300_°C_per_s": "1.5e+13", "log10_rate_constant_per_s": {"rev-vdW-DF2": [0.3, 2.6, 4.2], "r²SCAN+rVV10": [-0.9, 1.6, 3.3], "optB88-vdW": [-0.2, 2.2, 3.8], "RPBE": [0.6, 2.8, 4.4], "range": [1.5, 1.2, 1.1], "range_without_RPBE": [1.2, 1.0, 0.9]}}}, "in_rev-vdW-DF2": {"apart": {"CH3N(CH3)CH2CHN(CH2)CH3*": "C to 1 Si (×2)", "CH3N(CH3)CH2CN(CH2)CH3*": "C to 1 Si; C to 1 Ni and 1 Si; N to 1 Si", "H*": "H to 1 Si"}, "along_the_path": {"before": {"eV_against_the_top_on_the_structures_mesh": -0.31, "parting_C9–H10_Å": 1.14, "bonded": "C to 1 Si; C to 1 Ni; N to 1 Si"}, "top": {"eV_against_the_top_on_the_structures_mesh": 0.0, "parting_C9–H10_Å": 1.61, "bonded": "C to 1 Si; C to 1 Ni; H to 1 Si; N to 1 Si"}, "after": {"eV_against_the_top_on_the_structures_mesh": -0.2, "parting_C9–H10_Å": 2.41, "bonded": "C to 1 Si; C to 1 Ni; H to 1 Si; N to 1 Si"}}, "at_the_top": {"bonds_to_the_slab_Å": {"C1–Si(s)": [1.92], "C9–Ni(s)": [2.0], "H10–Si(s)": [1.59], "N14–Si(s)": [2.04]}, "own_bonds_Å": {"C1–N4": 1.45, "N4–C5": 1.46, "N4–C9": 1.37, "C9–C11": 1.52, "C11–N14": 1.5, "N14–C15": 1.49, "N14–C19": 1.49}, "bader_charge_e": -1.15, "bader_charges_e": {"C1": -0.26, "N4": -1.08, "C5": 0.33, "C9": 0.25, "C11": 0.27, "N14": -1.12, "C15": 0.27, "C19": 0.28}, "work_function_eV": {"clean": 4.74, "with_it": 2.99}, "d_band_centre_of_the_bonded_atoms_when_clean_eV": -2.67, "largest_move_of_a_slab_atom_Å": 0.26, "wavenumbers_cm-1": "678i 83 94 126 141 151 166 191 222 239 268 292 307 310 369 385 432 471 603 626 632 725 783 817 863 942 984 1000 1022 1069 1076 1082 1120 1139 1149 1166 1205 1212 1257 1322 1340 1382 1397 1408 1418 1420 1430 1434 1437 1442 1447 1468 1671 2863 2898 2903 2931 2935 2946 2951 2977 3007 3019 3027 3043 3061", "structure_Å": "C1 0.00 0.00 1.84; H2 0.17 -1.06 2.10; H3 0.79 0.60 2.35; N4 -1.31 0.43 2.29; C5 -1.68 0.06 3.65; H6 -1.26 0.76 4.40; H7 -2.77 0.04 3.76; H8 -1.29 -0.94 3.86; C9 -2.12 1.20 1.50; H10 -3.50 0.37 1.51; C11 -2.81 2.36 2.20; H12 -3.79 2.57 1.76; H13 -2.94 2.21 3.29; N14 -1.97 3.60 2.01; C15 -2.64 4.77 2.62; H16 -2.09 5.68 2.34; H17 -3.67 4.84 2.24; H18 -2.65 4.66 3.72; C19 -0.62 3.46 2.61; H20 -0.72 3.19 3.68; H21 -0.04 2.69 2.08; H22 -0.09 4.41 2.50; Si(s) 0.16 0.22 -0.06; Ni(s) -1.82 1.42 -0.47; Si(s) -3.82 0.22 -0.04; Si(s) -1.83 3.71 -0.02"}}, "run_times": ["a search for a fragment's poses with the learned potential PET-MAD (130 atoms): 986 s on 16 vCPUs (AMD EPYC).", "a search for a step's saddles with the learned potential PET-MAD (130 atoms): 1,532 s on 16 vCPUs (AMD EPYC).", "rev-vdW-DF2 search for a saddle and its ends in our DFT code, with the learned potential PET-MAD choosing the steps (130 atoms): 1,185 s on 16 vCPUs (Intel Xeon).", "rev-vdW-DF2 relaxation of a slab in our DFT code (108 atoms): 33 s on 16 vCPUs (AMD EPYC).", "rev-vdW-DF2 single point on a slab in our DFT code, with a search for lower electronic states, 3 runs (108 to 130 atoms): 26 to 781 s each on 16 vCPUs (AMD EPYC, Intel Xeon).", "r²SCAN+rVV10 single point on a slab in our DFT code, with a search for lower electronic states, 2 runs (108 to 130 atoms): 128 to 188 s each on 16 vCPUs (AMD EPYC).", "optB88-vdW single point on a slab in our DFT code, with a search for lower electronic states, 2 runs (108 to 130 atoms): 47 to 78 s each on 16 vCPUs (AMD EPYC).", "RPBE single point on a slab in our DFT code, with a search for lower electronic states, 2 runs (108 to 130 atoms): 45 to 55 s each on 16 vCPUs (AMD EPYC, Intel Xeon).", "searches for saddles and their ends with a learned potential, and not DFT (130 atoms): 8 s on one shared H100.", "rev-vdW-DF2 force constants of an adsorbate by finite differences in our DFT code, 4 runs (130 atoms): 496 to 1,099 s each on 16 vCPUs (AMD EPYC, Intel Xeon)."]}